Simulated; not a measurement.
{"formula": "Sb5Se8", "space_group": "F-43m", "property": "optical response and colour of a metal", "method": {"name": "r²SCAN+rVV10", "program": "dft", "known_error": "In our tests on 21 metals, its reflectance near 633 nm missed the measured one by 4 percentage points in the median, but by 19 to 28 in copper, TiN and AuAl₂, and in an earlier test by 38 in VN."}, "notes": ["The spectrum is that of independent particles, without local fields or spin–orbit coupling. The free electrons' damping isn't calculated, but taken as 0.1 eV. The transitions between bands are smeared by 0.1 eV, and their lifetimes, which would smooth peaks and dips, are left out.", "A reflectance is a flat surface's at normal incidence, and the colour is that of its mirror reflection in daylight. They and ε are means over polarisations. The film is free-standing and has that mean ε, and the sunlight is AM1.5G. The sphere is far smaller than the wavelength, and a value for a range is a mean over photon energy. The dip is the lowest clear local minimum from 390 to 750 nm, and its place is only rough.", "The lowest plasmon is taken as the first energy at which ε₁ rises through zero with an ε₂ under 2, or under 5 if that zero is sharp. The strongest peak of energy loss can lie far higher. Over 8 eV ε₁ often grazes zero, so the plasmon can be many eV wide, and another zero could have counted. Its energy hasn't been tested against measurement."], "values": {"unscreened_plasma_energy_of_free_electrons_eV": 1.12, "lowest_plasmon_eV": 15.82, "interband_onset_eV": 0.56, "reflectance_percent": {"450 nm": 38, "550 nm": 38, "633 nm": 36, "650 nm": 37}, "permittivity_at_633_nm": {"ε1": 13, "ε2": 7.8}, "dip_in_reflectance": {"wavelength_nm": 720, "reflectance_percent": 35}, "interband_ε2": {"0.5 eV": 0.28, "0.75 eV": 10, "1 eV": 5.7, "1.25 eV": 4.0, "1.5 eV": 12, "2 eV": 7.7, "3 eV": 14, "5 eV": 8.7}, "colour_CIELAB": {"L*": 69, "a*": -5, "b*": -1, "C*": 5}, "sunlight_absorbed_by_an_opaque_piece_percent": 61, "daylight_through_a_10_nm_film_percent": 36, "absorption_of_a_small_sphere_in_water_um2_per_um3": {"400 to 700 nm": 6.8, "700 to 1350 nm": 2.9}, "mean_interband_ε2_from_800_to_2500_nm": 6.2}, "structure": {"cell": {"a": 11.732}, "sites": [["Sb", "4a", 0, 0, 0], ["Sb", "16e", 0.3839, 0.3839, 0.3839], ["Se", "16e", 0.1276, 0.1276, 0.1276], ["Se", "16e", 0.619, 0.619, 0.619]], "relaxed_in": "r²SCAN+rVV10", "starting_structure": "a calculated one from the Alexandria database"}, "ground_state": {"method": "r²SCAN+rVV10", "program": "dft", "energy_above_hull_meV_per_atom": 93, "magnetic_order": "none"}, "notes_on_the_results": {"notes": ["The mean ε₁ first rises through zero at 0.25 eV, but with an ε₂ of 6.8 that is too damped to count as a plasmon. The lowest zero that is sharp, or has little loss, is the plasmon at 15.82 eV.", "Up to 8 eV, the mean ε₂ of the transitions between bands has 5 peaks, of which the lowest in energy and the most prominent are 11 at 0.8 eV, 17 at 2.5 eV, 24 at 3.3 eV and 14 at 4.5 eV. It first reaches 1 at 0.56 eV. A clear window, in which it stays under 1 just above the plasmon, is looked for only where the plasmon lies under 5 eV.", "Between 0.5 and 5 eV, a small sphere of it in water absorbs with its most prominent peak at 4.16 eV, where its cross-section for each volume is 48 μm² per μm³ and ε is −1.4 + 8.8i. By 5 eV that cross-section has risen further, to 61. The sphere's plasmon needs ε₁ near −3.5 and a small ε₂."]}, "run_times": {"this_property": ["r²SCAN+rVV10 single point with independent-particle optics (13 atoms, 6×6×6 k-mesh, 109 empty bands): 18 min on 4 vCPUs (AMD EPYC)."]}}